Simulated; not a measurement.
{"formula": "Y5Ga3", "space_group": "P4/ncc", "property": "electric field gradients and quadrupole couplings", "method": {"name": "r²SCAN", "program": "dft", "known_error": "These runs use the DFT code's usual PAW data, as the ground state did."}, "notes": ["The gradients are for atoms at rest. Vzz is the tensor's principal value of largest size. A coupling is the size of eQVzz/h, for the isotope's tabulated quadrupole moment Q (Stone, IAEA, INDC(NDS)-0833, 2021). A site's number counts its element's sites in the structure's order.", "The gradients are those of the magnetic state, whose order, uneven filling of the orbitals or slight distortion can give a site a gradient or an asymmetry that the structure's symmetry forbids. Where it makes a site's atoms differ, the largest is given. An NQR line leaves out the hyperfine field of that order, which would split it."], "caution": "Some of these results are doubtful; see the notes after them.", "structure": {"origin_choice": 2, "cell": {"a": 7.644, "c": 14.175}, "sites": [["Y", "4c", 0.25, 0.25, 0.2363], ["Y", "16g", 0.0878, 0.5726, 0.3961], ["Ga", "4c", 0.25, 0.25, 0.0044], ["Ga", "8f", 0.1282, 0.8718, 0.25]], "relaxed_in": "r²SCAN", "starting_structure": "a measured one from the Crystallography Open Database"}, "values": {"sites": {"Y1": {"Vzz_1e21_V_per_m2": 9.34, "asymmetry": 0.0}, "Y2": {"Vzz_1e21_V_per_m2": 1.7, "asymmetry": 0.48}, "Ga1": {"Vzz_1e21_V_per_m2": 1.34, "asymmetry": 0.0, "Vzz_axis": "along c (towards a neighbouring Y)", "isotope": "69Ga", "quadrupole_coupling_size_MHz": 5.52, "highest_NQR_line_MHz": 2.76}, "Ga2": {"Vzz_1e21_V_per_m2": 4.33, "asymmetry": 0.56, "Vzz_axis": "at right angles to c (towards a neighbouring Ga)", "isotope": "69Ga", "quadrupole_coupling_size_MHz": 17.9, "highest_NQR_line_MHz": 9.42}}}, "ground_state": {"method": "r²SCAN", "program": "dft", "energy_above_hull_meV_per_atom": 10, "magnetic_order": "ferromagnetic", "kind_of_order_is_decided_in_this_method": false}, "notes_on_the_results": {"notes": ["By Löwdin's projections in the DFT code, Ga1's p orbital along the axis of Vzz holds 0.95 electrons, and the two across it 0.97 each on average; Ga2's p orbital along the axis of Vzz holds 0.78 electrons, and the two across it 0.97 each on average. These counts move charge from anions to cations, so they compare only between sites with like neighbours, and to about 0.03 electron. In our tests an imbalance of under 0.2 electron followed the gradient poorly.", "At Y1 and Y2, a coarser mesh of k-points may change the gradient by up to a quarter, or by 0.04 × 10²¹ V/m² where it is small.", "The remaining notes are on the crystal's structure and ground state.", "The magnetic order is undecided, since the lowest states are too close to rank with confidence. DFT often gives a metal weak moments that the real one lacks, so this one's may not be real."]}, "run_times": {"this_property": ["r²SCAN single point with electric field gradients (32 atoms, 128 k-points, spin-polarised): 7.3 min on 16 vCPUs (Intel Xeon).", "r²SCAN single point with electric field gradients on a coarser k-mesh as a check (32 atoms, 64 k-points, spin-polarised): 6.6 min on 4 vCPUs (Intel Xeon).", "r²SCAN single point, 2 runs (32 atoms, 128 k-points, spin-polarised): 3.5 min each on 16 vCPUs (AMD EPYC).", "Together these used 4.2 vCPU-hours."]}}